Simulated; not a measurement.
{"formula": "BaGeSiS4", "space_group": "P2_1/m", "property": "point defect", "of": {"defect": "Fe on Ge's site"}, "method": {"name": "HSE06 supercell at one k-point, with the atoms held where r²SCAN+rVV10 left them after a search in PBEsol, and corrected for its size", "program": "VASP 6.6.1, with our DFT code for the band gap and the permittivities, and pydefect 0.10.1 for the correction", "known_error": "Twelve levels of V to Ni in five semiconductors, none an oxide or halide, lay 0.2 eV too near the valence band on average and up to 0.75."}, "notes": ["Charges from +2 to −4 were calculated, in a supercell of 56 atoms whose images lie 11.0 Å apart. There, at one k-point, VASP relaxed 36 defect structures with PBEsol, and then, with r²SCAN+rVV10, the best at each charge that the defect held. A relaxation stops, often at its first step in the second functional, once it is predicted to gain under 4 meV more in the first or 8 meV in the second, and that gain is counted. One that runs out of steps may have up to 50 meV left. The size correction (after Kumagai and Oba) uses a static permittivity of 7.6 to 13.4 by axis.", "An electron that might trap itself beside it wasn't sought. Only the nearest neighbours are listed, so longer bonds may be left out.", "The remaining notes are on the crystal's structure and ground state.", "The gap in r²SCAN+rVV10 is typically 20 to 30% too narrow, by our tests."], "caution": "Some of these results are doubtful; see the notes after them.", "structure": {"cell": {"a": 7.4, "b": 6.544, "c": 7.726, "beta": 108.05}, "sites": [["Ba", "2e", 0.0119, 0.25, 0.2468], ["Ge", "2e", 0.4877, 0.25, 0.2361], ["Si", "2e", 0.3089, 0.25, 0.7722], ["S", "2e", 0.0718, 0.25, 0.8645], ["S", "2e", 0.585, 0.25, 0.9694], ["S", "4f", 0.2857, 0.5049, 0.5933]], "relaxed_in": "r²SCAN+rVV10", "starting_structure": "a calculated one from the Alexandria database"}, "values": {"host_band_gap_eV": 3.4, "stable_charges": [1, 0, -1], "further_charges_may_be_stable": true, "transition_levels": [{"charges": "+1/0", "above_valence_band_eV": 0.55, "below_conduction_band_eV": 2.85}, {"charges": "0/-1", "above_valence_band_eV": 2.96, "below_conduction_band_eV": 0.44}]}, "ground_state": {"method": "r²SCAN+rVV10", "program": "our DFT code", "energy_above_hull_meV_per_atom": 30, "magnetic_order": "none"}, "notes_on_the_results": {"notes": ["VASP then ran HSE06 on five of the defect's structures and on the perfect cell, with the atoms held. Those are the states that were stable in r²SCAN or might become so, and the hybrid hasn't tested any other charge. The valence-band top is the perfect cell's highest level, moved by r²SCAN's step from its k-point to the true top, and the gap of 3.4 eV is HSE06's by our DFT code.", "The study in r²SCAN has these doubts. The closed shell at a charge of −2 came out unstable beside a stable open one, from whose structure it wasn't started. So a lower form or spin of it may have been missed, and its energy and levels aren't settled. The hybrid ran only on its structures, so a level beside a charge of −2 isn't settled here either.", "As the Fermi level rises through the gap, the defect's charge goes from +1 to 0, then −1. (+1/0) lies 0.55 eV above the valence-band top and 2.85 eV below the conduction-band bottom. (0/−1) lies 2.96 eV above the valence-band top and 0.44 eV below the conduction-band bottom.", "Counting from the valence-band top, the study from r²SCAN+rVV10's energies, in the same gap, has (+1/0) at 0.94 eV; (0/−1) at 2.66 eV; (−1/−3) at 3.08 eV. Not all of that study's levels are settled.", "At a charge of 0, with four unpaired electrons and 95% of the atoms' spin on one Fe, it has 4 S at 2.35 to 2.45 Å, where Ge had 3 S at 2.39 Å, and lies 0.6 Å off the site, and one S atom has moved 1.0 Å towards the defect's site. At a charge of −1, with three unpaired electrons and 98% of the atoms' spin on one Fe, it has 4 S at 2.37 to 2.53 Å, where Ge had 3 S at 2.39 Å, and lies 0.6 Å off the site, and 2 S atoms have moved 0.8 to 0.9 Å off their sites. At a charge of +1, with five unpaired electrons and 86% of the atoms' spin on one Fe, it has 4 S at 2.32 to 2.36 Å, where Ge had 3 S at 2.39 Å, and lies 0.8 Å off the site, and one S atom has moved 1.2 Å towards the defect's site.", "At a charge of −3 at least one starting structure didn't settle, or rearranged the whole cell, and is left out. Where Fe has a partly filled d or f shell, its levels are less sure, since its structures and spins are r²SCAN's, and a hybrid too can misplace such a shell.", "HSE06 often makes so wide a gap too narrow, by a few tenths of an eV or, in the widest, by over 2 eV, so levels may lie further from one edge or both than is given, and one just inside the true gap may be missed."]}, "run_times": {"this_property": ["Our DFT code, r²SCAN single point (14 atoms, 24 k-points): 8 s on 4 vCPUs (Intel Xeon).", "Our DFT code, r²SCAN single point (14 atoms, 120 k-points): 7 s on 16 vCPUs (Intel Xeon).", "Our DFT code, r²SCAN single point with band energies, 2 runs (14 atoms, 24 k-points): 7 s (bands at 40 k-points) and 20 s (bands at 85 k-points) on 16 vCPUs (Intel Xeon).", "Our DFT code, r²SCAN single point with band energies, 3 runs (14 atoms): from 15 s (24 k-points, bands at 20 k-points) to 22 s (24 k-points, bands at 36 k-points) on 4 vCPUs (Intel Xeon), summing to 54 s.", "Our DFT code, HSE06 single point with band energies (14 atoms, 24 k-points, bands at 4 k-points): 6.1 min on 16 vCPUs (Intel Xeon).", "Our DFT code, r²SCAN DFPT Γ-point phonons, permittivity and Born charges with their ground state (14 atoms, 40 k-points, 144-point k-mesh for the field's response in a reduced basis): 6.1 min on 16 vCPUs (Intel Xeon).", "pydefect, finite-size charge corrections, 44 runs: 2 to 4 s each on 4 vCPUs, summing to 92 s.", "Its runs, timed or not, include those on the perfect crystal, and the semilocal search for the defect's structures."]}}